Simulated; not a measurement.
{"material": "amorphous SiO₂/largely crystalline HfO₂ with an oxide layer of 75% Gd and 25% Ba", "family": "dipole layers between amorphous silica and largely crystalline hafnia", "design": {"dopant": "Ba", "codopant": "Gd", "share": 75}, "added_cations_1e14_per_cm2": {"Ba": 1.81, "Gd": 5.44}, "method": "Learned potentials made this structure. NEP89 quenched the two films, and PET-MAD relaxed them, and then, with every mass set to 25 u, melted the middle of the stack at 5000 K, held it at 3200 K for 4.5 ps, cooled it to 1400 K in 9 ps and then to 100 K, and relaxed it. r²SCAN in VASP at 420 eV (PAW, Γ point, dipole correction) then relaxed it for up to 12 steps, towards 0.12 eV/Å. Atoms tagged 0 stayed where the potentials put them, and those tagged 2 moved as one body. A threshold shift is the vacuum step of a blank, which is the same stack with a layer of HfO₂, less this stack's. The learned potential is poor for open 4f shells, so it melted Y in place of Gd, and only the DFT relaxation tells the two apart. There Gd is trivalent, with its 4f electrons held in the core, so their levels are left out of the gap. Our DFT code has no PAW file of Eu, Gd or Yb with 4f in the core, so VASP calculated these cells. The undoped ones are our DFT code's.", "check_against_measurements": "This method missed its check: for six elements, differences between mean shifts were 0.32 V off, where 0.25 was allowed and predicting no change gives 0.44. That supports a large change's direction, and not its size. The other quantities are unchecked. No measured shift was compared for Ba. Measured with Gd alone, in other stacks: about −0.35 V from a cap of unknown dose, though +0.11 V without the gate's silicon overlayer (Caraveo-Frescas et al., Applied Physics Letters, 2012).", "limits": "There is no silicon channel, gate metal or fixed charge, and the layer was put at the interface by hand. The potentials have no explicit long-range electrostatics. PET-MAD's energies favour large dipoles more than r²SCAN's do, so it probably exaggerates differences between layers. The slab's free faces can set its gap. The melt's height is fixed by an assumed volume for each oxide, which the added thickness mostly repeats.", "note": "This is one small glass. Its step scatters from glass to glass by 0.6 to 1.2 V, depending on the layer, so only the mean of many is a prediction. A state's shares are of its weight inside VASP's PAW spheres, and another division would give other shares.", "zero_of_the_shifts": "The blank only adds HfO₂ to HfO₂, which should shift nothing, yet its vacuum step lies 0.26 ± 0.05 V from that of the stack with no layer, for an unknown cause. So the zero of these shifts is unsure by about that much, and those from the blank were mostly more negative than the measured ones.", "threshold_shift_of_all_cells_V": {"mean": -0.857, "standard_error": 0.074, "cells": 128, "mean_from_the_stack_with_no_layer": -0.592}, "r2SCAN": {"vacuum_step_hafnia_less_silica_eV": -0.589, "slab_gap_eV": 4.028, "highest_filled_state_shares": {"O": 0.9, "Si": 0.0, "Hf": 0.0, "Gd": 0.09, "Ba": 0.0}, "lowest_empty_state_shares": {"O": 0.6, "Si": 0.31, "Hf": 0.01, "Gd": 0.08, "Ba": 0.0}, "threshold_shift_V": -1.0, "largest_force_left_eV_per_angstrom": 0.23, "dopants": {"Ba": {"effective_coordination_number": 5.25, "oxygen_bond_angstrom": 2.734, "share_of_its_oxygens_on_Si": 0.64, "share_of_its_oxygens_on_Hf": 0.55}, "Gd": {"effective_coordination_number": 5.13, "oxygen_bond_angstrom": 2.274, "share_of_its_oxygens_on_Si": 0.43, "share_of_its_oxygens_on_Hf": 0.57}}, "Si_O_Si_bridges": 40, "oxygens_on_one_Si": 15, "O_O_bonds": 0}, "structure_from_the_learned_potentials": {"cell_angstrom": [10.5, 10.5, 30.0], "elements": "O Si O O Si O O O O O O O Si Si O O Si Si O O Si O O O O O O Si Si O Si Si O Si Si Si O Si O O O Si Si O O O O O Si Si O O Si Si O O O O O O Si O O O O Si O O O O Si O O O O Hf O O Hf O O O O O O O Hf O O O O O O Hf O O O O Hf O O O Hf Hf O O Hf Hf O O O O O O O O Hf O Hf O Hf Hf O Hf O Hf O Hf O Hf Hf O Hf O O Hf O Hf Hf O O Hf O Hf O O Gd Ba Gd Gd O O O Gd O Gd O O Gd Ba O O O", "tags": "1110101000100111000001001001111110110001010111110001001000010100101100101222221122111122212121221122121111222111111212221222212121112121222112111111111111111111111", "positions_angstrom": [[2.333, 8.188, 10.808], [10.492, 10.241, 14.12], [10.338, 1.633, 10.918], [10.174, 3.996, 5.5], [6.306, 2.31, 11.916], [6.128, 1.006, 5.977], [5.752, 1.786, 10.467], [4.032, 7.667, 8.601], [0.287, 7.834, 7.815], [8.171, 8.088, 8.165], [5.787, 1.204, 12.966], [9.475, 1.37, 5.891], [5.433, 10.312, 6.872], [2.906, 4.096, 9.682], [9.877, 8.591, 10.156], [8.569, 10.234, 11.693], [9.619, 8.668, 8.565], [2.504, 10.096, 7.133], [2.319, 4.42, 5.878], [2.261, 8.677, 6.331], [0.765, 8.012, 6.271], [6.892, 7.248, 10.199], [1.303, 0.606, 6.76], [10.314, 9.224, 5.66], [7.083, 5.852, 13.681], [5.412, 8.695, 6.554], [7.575, 3.194, 5.801], [9.835, 4.327, 17.173], [5.632, 10.112, 13.419], [3.257, 4.928, 10.919], [5.817, 7.914, 11.253], [8.808, 1.165, 11.026], [10.144, 4.164, 10.097], [4.936, 7.294, 7.297], [5.76, 5.345, 12.944], [0.556, 3.082, 10.899], [6.409, 2.52, 8.104], [6.594, 1.3, 9.165], [6.242, 6.45, 7.744], [1.877, 2.899, 9.883], [8.523, 5.543, 8.723], [9.522, 8.891, 11.714], [10.264, 0.127, 6.544], [8.127, 1.143, 9.571], [0.792, 3.7, 12.325], [0.274, 9.596, 12.58], [5.2, 6.593, 11.997], [4.118, 9.715, 13.491], [9.132, 2.937, 6.208], [0.816, 5.0, 6.132], [6.099, 10.469, 8.355], [4.757, 8.944, 10.552], [6.217, 2.586, 6.478], [9.75, 4.507, 8.597], [1.517, 10.144, 14.704], [9.269, 3.171, 7.812], [0.504, 5.069, 7.73], [4.152, 6.164, 6.42], [0.719, 6.55, 5.567], [6.399, 8.884, 12.482], [3.755, 4.588, 6.651], [4.509, 4.911, 13.853], [2.544, 9.824, 8.725], [3.454, 4.271, 8.214], [8.96, 7.699, 12.559], [7.463, 6.754, 8.737], [6.053, 3.886, 12.144], [7.96, 2.248, 11.909], [3.888, 0.28, 6.731], [4.923, 3.544, 6.152], [3.336, 8.675, 9.691], [9.679, 10.195, 8.007], [4.593, 0.685, 20.86], [2.832, 2.426, 22.48], [0.106, 2.418, 22.675], [4.236, 7.667, 22.971], [2.864, 0.669, 24.432], [8.116, 0.67, 24.432], [1.558, 2.519, 20.594], [0.098, 2.438, 19.38], [0.1, 5.914, 22.68], [8.11, 4.168, 24.446], [9.216, 4.407, 20.826], [3.91, 6.255, 18.467], [1.198, 0.686, 17.157], [4.246, 7.69, 20.839], [9.483, 4.165, 22.971], [2.86, 4.166, 24.441], [0.426, 0.663, 24.49], [6.639, 3.134, 15.446], [2.824, 5.912, 22.483], [1.618, 4.613, 20.47], [8.074, 5.912, 22.485], [5.705, 6.961, 17.675], [8.083, 2.428, 22.485], [0.107, 9.412, 22.672], [5.093, 0.7, 18.446], [6.713, 8.772, 19.657], [1.574, 2.417, 24.063], [8.113, 7.665, 24.436], [8.136, 0.325, 18.532], [5.672, 7.672, 24.5], [6.99, 4.25, 17.002], [2.999, 0.789, 17.908], [10.39, 9.228, 19.238], [3.447, 1.564, 16.158], [4.236, 4.169, 22.97], [6.825, 2.42, 24.068], [5.353, 9.417, 22.679], [5.343, 3.326, 17.87], [1.373, 0.638, 21.065], [9.335, 7.498, 20.842], [6.927, 5.75, 18.734], [4.552, 4.288, 20.757], [8.791, 5.112, 16.179], [0.422, 7.666, 24.495], [1.407, 1.855, 15.464], [5.676, 0.669, 24.493], [9.488, 7.663, 22.968], [5.669, 4.168, 24.499], [1.398, 9.286, 20.524], [4.242, 0.67, 22.967], [2.861, 7.665, 24.438], [6.82, 5.918, 24.071], [5.357, 2.421, 22.678], [5.054, 2.439, 19.646], [5.35, 5.92, 22.684], [4.828, 9.432, 19.807], [2.831, 9.416, 22.482], [3.243, 5.968, 20.231], [10.496, 5.828, 20.161], [2.781, 9.606, 19.14], [1.573, 9.413, 24.063], [1.559, 7.193, 20.287], [8.083, 9.416, 22.483], [8.56, 9.348, 20.133], [0.419, 4.164, 24.497], [9.493, 0.665, 22.965], [6.823, 9.417, 24.065], [2.968, 2.332, 19.17], [9.102, 0.6, 20.921], [1.569, 5.912, 24.067], [6.953, 2.893, 20.056], [8.704, 1.999, 19.489], [0.324, 3.391, 16.317], [9.48, 9.285, 14.939], [4.453, 3.514, 15.617], [0.69, 8.504, 16.823], [2.363, 8.668, 12.953], [2.44, 4.994, 13.123], [5.592, 5.562, 16.319], [8.676, 3.372, 17.913], [10.253, 1.352, 14.231], [6.983, 5.006, 20.698], [10.443, 5.455, 18.203], [6.578, 10.051, 17.019], [2.445, 3.357, 14.621], [1.905, 6.859, 13.893], [7.701, 7.944, 14.366], [8.932, 3.852, 13.893], [7.174, 8.003, 16.626], [4.86, 8.829, 17.772], [6.493, 9.913, 14.78]]}, "structure_after_r2SCAN": {"cell_angstrom": [10.5, 10.5, 30.0], "elements": "O Si O O Si O O O O O O O Si Si O O Si Si O O Si O O O O O O Si Si O Si Si O Si Si Si O Si O O O Si Si O O O O O Si Si O O Si Si O O O O O O Si O O O O Si O O O O Si O O O O Hf O O Hf O O O O O O O Hf O O O O O O Hf O O O O Hf O O O Hf Hf O O Hf Hf O O O O O O O O Hf O Hf O Hf Hf O Hf O Hf O Hf O Hf Hf O Hf O O Hf O Hf Hf O O Hf O Hf O O Gd Ba Gd Gd O O O Gd O Gd O O Gd Ba O O O", "tags": "1110101000100111000001001001111110110001010111110001001000010100101100101222221122111122212121221122121111222111111212221222212121112121222112111111111111111111111", "positions_angstrom": [[2.263, 8.073, 10.745], [10.657, 10.139, 14.121], [10.342, 1.591, 10.866], [10.174, 3.996, 5.5], [6.305, 2.195, 11.948], [6.128, 1.006, 5.977], [5.746, 1.72, 10.482], [4.032, 7.667, 8.601], [0.287, 7.834, 7.815], [8.171, 8.088, 8.165], [5.835, 1.05, 12.984], [9.475, 1.37, 5.891], [5.433, 10.312, 6.872], [2.943, 4.046, 9.685], [9.928, 8.598, 10.13], [8.651, 10.176, 11.712], [9.619, 8.668, 8.565], [2.504, 10.096, 7.133], [2.319, 4.42, 5.878], [2.261, 8.677, 6.331], [0.765, 8.012, 6.271], [6.872, 7.219, 10.189], [1.303, 0.606, 6.76], [10.314, 9.224, 5.66], [7.234, 5.692, 13.58], [5.412, 8.695, 6.554], [7.575, 3.194, 5.801], [10.232, 4.002, 17.222], [5.748, 9.962, 13.472], [3.323, 4.821, 10.951], [5.808, 7.836, 11.269], [8.824, 1.101, 11.016], [10.164, 4.134, 10.093], [4.936, 7.294, 7.297], [5.836, 5.243, 12.962], [0.583, 3.028, 10.856], [6.409, 2.52, 8.104], [6.594, 1.3, 9.165], [6.242, 6.45, 7.744], [1.891, 2.859, 9.827], [8.523, 5.543, 8.723], [9.64, 8.858, 11.697], [10.264, 0.127, 6.544], [8.12, 1.096, 9.572], [0.887, 3.564, 12.304], [0.394, 9.552, 12.553], [5.241, 6.497, 12.025], [4.251, 9.51, 13.593], [9.132, 2.937, 6.208], [0.816, 5.0, 6.132], [6.099, 10.469, 8.355], [4.683, 8.851, 10.634], [6.217, 2.586, 6.478], [9.75, 4.507, 8.597], [1.7, 9.965, 14.648], [9.269, 3.171, 7.812], [0.504, 5.069, 7.73], [4.152, 6.164, 6.42], [0.719, 6.55, 5.567], [6.476, 8.793, 12.447], [3.755, 4.588, 6.651], [4.636, 4.896, 13.969], [2.544, 9.824, 8.725], [3.454, 4.271, 8.214], [9.12, 7.612, 12.489], [7.463, 6.754, 8.737], [5.986, 3.752, 12.185], [7.958, 2.163, 11.91], [3.888, 0.28, 6.731], [4.923, 3.544, 6.152], [3.29, 8.632, 9.688], [9.679, 10.195, 8.007], [5.115, 0.327, 20.83], [3.345, 2.062, 22.419], [0.619, 2.053, 22.614], [4.749, 7.303, 22.909], [3.377, 0.304, 24.37], [8.629, 0.305, 24.37], [2.013, 2.154, 20.57], [0.562, 2.103, 19.362], [0.613, 5.55, 22.618], [8.623, 3.804, 24.385], [9.704, 4.031, 20.783], [4.398, 5.897, 18.445], [1.646, 0.308, 17.149], [4.773, 7.31, 20.794], [9.996, 3.8, 22.909], [3.373, 3.802, 24.38], [0.938, 0.298, 24.429], [6.981, 2.888, 15.397], [3.336, 5.547, 22.422], [2.098, 4.258, 20.426], [8.586, 5.548, 22.424], [6.17, 6.668, 17.675], [8.596, 2.064, 22.424], [0.62, 9.048, 22.61], [5.526, 0.38, 18.416], [7.183, 8.451, 19.598], [2.087, 2.052, 24.002], [8.626, 7.301, 24.375], [8.605, 0.044, 18.558], [6.184, 7.308, 24.439], [7.38, 3.914, 17.019], [3.454, 0.429, 17.857], [10.845, 8.881, 19.187], [3.795, 1.345, 16.151], [4.749, 3.804, 22.909], [7.338, 2.056, 24.006], [5.866, 9.052, 22.617], [5.756, 3.012, 17.875], [1.839, 0.279, 21.065], [9.83, 7.157, 20.805], [7.412, 5.427, 18.672], [5.008, 3.932, 20.72], [9.199, 4.746, 16.185], [0.934, 7.301, 24.434], [1.759, 1.585, 15.497], [6.189, 0.304, 24.432], [10.001, 7.299, 22.906], [6.182, 3.804, 24.438], [1.847, 8.942, 20.467], [4.755, 0.306, 22.905], [3.374, 7.301, 24.376], [7.333, 5.553, 24.009], [5.87, 2.057, 22.616], [5.499, 2.087, 19.632], [5.862, 5.556, 22.623], [5.282, 9.082, 19.791], [3.343, 9.051, 22.421], [3.705, 5.615, 20.196], [10.983, 5.484, 20.166], [3.264, 9.285, 19.151], [2.086, 9.048, 24.001], [2.044, 6.85, 20.269], [8.595, 9.051, 22.422], [9.035, 9.017, 20.093], [0.932, 3.8, 24.435], [10.006, 0.3, 22.904], [7.336, 9.053, 24.003], [3.422, 1.917, 19.177], [9.607, 0.239, 20.891], [2.082, 5.548, 24.006], [7.386, 2.547, 20.044], [9.172, 1.695, 19.549], [0.792, 3.075, 16.458], [9.655, 9.164, 14.928], [4.79, 3.32, 15.628], [0.965, 8.213, 16.684], [2.485, 8.487, 12.942], [2.544, 4.804, 13.202], [6.067, 5.281, 16.316], [9.067, 3.051, 17.953], [10.486, 1.24, 14.317], [7.411, 4.687, 20.668], [10.833, 5.152, 18.224], [7.045, 9.809, 17.036], [2.72, 3.073, 14.576], [1.942, 6.709, 13.969], [7.877, 7.774, 14.303], [9.109, 3.65, 13.871], [7.58, 7.727, 16.58], [5.302, 8.515, 17.774], [6.677, 9.743, 14.778]]}, "run_times": ["melt and quench of 2 cells with the learned potential PET-MAD, 64 runs (163 atoms): 2,073 to 5,103 s each on 4 vCPUs (AMD EPYC, Intel Xeon).", "r²SCAN relaxation in VASP, 128 runs (163 atoms): 1,079 to 4,768 s each on 16 vCPUs (AMD EPYC, Intel Xeon).", "HSE06 single point in VASP, 4 runs (163 atoms): 1,829 to 2,457 s each on 16 vCPUs (AMD EPYC, Intel Xeon)."]}